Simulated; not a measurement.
{"formula": "AuBi", "space_group": "P6_3/mmc", "property": "Mössbauer parameters", "of": {"nucleus": "197Au"}, "method": {"name": "r²SCAN+rVV10", "program": "dft", "known_error": "Those of linear gold(I) were 11 to 38% too small, and those of square-planar gold(III) up to 1.9 mm/s off, most of all where the measured one is near zero."}, "notes": ["Spin–orbit coupling is left out, which can move the gradients at and beside Au and Bi. In our tests it moved some heavy elements' by next to nothing, and Bi's in Bi₂Se₃ by over half."], "structure": {"cell": {"a": 4.577, "c": 5.557}, "sites": [["Au", "2a", 0, 0, 0], ["Bi", "2c", "1/3", "2/3", 0.25]], "relaxed_in": "r²SCAN+rVV10", "starting_structure": "a calculated one from the Alexandria database"}, "values": {"sites": {"Au": {"isomer_shift_mm_per_s": null, "quadrupole_splitting_mm_per_s": -1.25, "Vzz_1e21_V_per_m2": -11.8, "asymmetry": 0, "Vzz_axis": "along c (towards a neighbouring Au)"}}}, "ground_state": {"method": "r²SCAN+rVV10", "program": "dft", "energy_above_hull_meV_per_atom": 0, "magnetic_order": "none"}, "notes_on_the_results": {"notes": ["The parameters are for atoms at rest. Velocities are for the γ ray of 77.3 keV. The splitting has the sign of eQVzz, for the ground level's tabulated quadrupole moment Q of +547 mb (Stone, IAEA, INDC(NDS)-0833, 2021).", "At Au the isomer shift comes out as +1.83 mm/s.", "By Löwdin's projections in the DFT code, Au's d orbitals hold 9.67 electrons, and dxy + dx²−y² − (dxz + dyz)/2 − dz² is 0.00, with z along the axis of Vzz. These counts move charge from anions to cations, so they compare only between sites with like neighbours, and to about 0.03 electron. A positive imbalance makes Vzz more positive, but uneven p orbitals, which aren't counted, often outweigh it.", "The isomer shift is against a source in Pt, from the density at the nucleus by a straight line that is fitted to the measured shifts of 12 sites. It misses those by nearly a fifth of their range, so the shift isn't given as a value."]}, "run_times": {"this_property": ["r²SCAN+rVV10 single point with electric field gradients (4 atoms, 12,500 k-points): 43 s on 4 vCPUs (Intel Xeon).", "r²SCAN+rVV10 single point with electric field gradients on a coarser k-mesh as a check (4 atoms, 4,860 k-points): 42 s on 4 vCPUs (Intel Xeon).", "r²SCAN+rVV10 single point (4 atoms, 2,700 k-points): 15 s on 4 vCPUs (AMD EPYC).", "Together these used 6.7 vCPU-minutes."]}}